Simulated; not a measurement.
{"formula": "LaYPd5Ge2", "space_group": "P4/mmm", "property": "Bader charges", "method": {"name": "r²SCAN, with Bader's analysis of the density", "program": "our DFT code", "known_error": "In our tests on over 100 crystals, our DFT code's and VASP's mean charges of an element differed by 0.01 e in the median, and by about 0.3 e at most, in perchlorates, where our DFT code's match a calculation with all the electrons."}, "notes": ["Sites are numbered by element in the order of the structure's list, and are given only where an element's atoms differ by 0.05 e or more.", "A Bader charge is not an oxidation state: in a salt it's usually smaller, and in an alloy it also counts how the atoms share the space.", "Our own script averages the atoms' charges, and gives any maximum of the density on a bond between two like atoms of a non-metal or metalloid to those atoms.", "Electrons between the atoms, as in an electride, count as an atom's unless the density has a maximum there."], "values": {"mean_charges_e": {"La": 1.49, "Y": 1.83, "Pd": -0.59, "Ge": -0.18}, "charges_of_unlike_sites_e": {"Pd1": -0.54, "Pd2": -0.61}, "mean_basin_volumes_Å3": {"La": 18.5, "Y": 15.8, "Pd": 19.3, "Ge": 17.5}}, "structure": {"cell": {"a": 4.261, "c": 9.132}, "sites": [["La", "1a", 0, 0, 0], ["Y", "1b", 0, 0, 0.5], ["Pd", "1c", 0.5, 0.5, 0], ["Pd", "4i", 0, 0.5, 0.2307], ["Ge", "2h", 0.5, 0.5, 0.3677]], "relaxed_in": "r²SCAN", "starting_structure": "a calculated one from the Alexandria database"}, "ground_state": {"method": "r²SCAN", "program": "our DFT code", "energy_above_hull_meV_per_atom": 62, "magnetic_order": "none"}, "run_times": {"this_property": ["Our DFT code, r²SCAN single point with Bader charges (9 atoms, 512 k-points): 29 s on 4 vCPUs (Intel Xeon)."]}}